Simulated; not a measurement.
{"subject": "A step of wet etching: the Si–Si bond of SiH–Si at a corner of a ten-atom cage cut from silicon and capped with H, as on a (111) face, attacked in water by peracetic acid, as an oxidant, with 3 further water molecules", "context": "The cluster is a free molecule that stands for one site of silicon, with no lattice to hold it. The etchant is met in mixtures of HF, H₂O₂ and acetic acid. Clusters and etchants are crossed systematically, so this needn't be a workable etch, and one step's rate isn't a film's etch rate.", "cluster_smiles": "[SiH2]1[SiH]2[SiH2][SiH]3[SiH2][SiH]1[SiH2][SiH:1]([SiH2]2)[SiH2:2]3", "etchant_smiles": "[OH:3][O:4]C(C)=O", "numbered_atoms": "1 is the centre, 2 leaves it, and 3 or an atom like it attacks, and parts from 4. Protons on N, O, S and halogens are free to move, so the names are of the starting forms.", "total_charge": 0, "method": {"search": "A learned potential (OrbMol-v2), with a correction for the solvent that we fitted to DFT, searched at random for the complexes, intermediates and saddles, with protons passing directly or by way of the other molecules. It kept only paths on which the named etchant breaks the named bond, though a water may bind the centre too, and which leave the cluster's other bonds whole. So an attack by another of the molecules, on another bond or on a capping group may be faster. Most of that search ran on a quicker network that we taught to copy the potential, which then refined the lowest. All structures are closed shells, so no path by way of radicals, or of the solid's own electrons and holes, was searched.", "structures_and_vibrations": "B3LYP-D4 in PySCF, in a C-PCM continuum of water with SMD's radii (but at least 2 Å for metals), then converged the lowest candidates, followed each saddle downhill to both its ends by relaxations in short steps, and gave the vibrations, by differences of its forces. Its basis is def2-SVP on H to F, and def2-TZVP on heavier atoms without the main groups' f functions, with diffuse functions on N, chalcogens and halogens. Every structure, vibration and energy here is from DFT or beyond. ", "energies": "Final energies are single points by PySCF, in the def2-TZVPD basis with density fitting, in SMD's continuum of water at 25 °C, with SMD18's radii for Br and I and at least 2 Å for each metal. Elements past Kr have def2's scalar-relativistic core potentials, and there is no other relativity, no spin–orbit coupling and no counterpoise correction. The second continuum is C-PCM, with 1.2 times the van der Waals radii (1.32 Å for H, and at least 2.4 Å for metals) and no surface tensions. The values in a vacuum are on the same structures. There most ions with two or more negative charges don't bind their last electrons, which only the basis holds in. CCSD(T) is a composite estimate of its basis limit in a vacuum, with ωB97M-V's solvation energy added: Hartree–Fock in quadruple zeta, MP2's correlation extrapolated from triple and quadruple zeta (both by PySCF), and Psi4's DLPNO-CCSD(T) less its local MP2 in triple zeta, with its normal cut-offs, but for a tight one on pairs and looser ones on triples. The bases are jun-cc-pV(n+d)Z for H, B to F and Al to Cl, cc-pwCVnZ for the d block, and aug-cc-pwCVnZ less its highest diffuse shell for the heavier p block, with core potentials from Cu on. The d block's outer cores and the heavier p block's d shells are correlated, and other cores are frozen. On 14 small reactions of ours, the local approximation was 0.014 eV (0.6% of their mean size) from canonical CCSD(T) on average, and at most 0.04 eV (3%), and bound every complex a little too weakly.", "charges_and_bond_orders": "Charges, Wiberg's bond orders (both in intrinsic atomic orbitals) and frontier levels are ωB97M-V's in SMD. Atoms are numbered by their lines in that point's own structure, and angles are in degrees.", "free_energies": "A free energy adds to each method's energy the zero-point and thermal terms of a rigid rotor and harmonic oscillator, with Grimme's free-rotor entropy for soft modes, at 1 mol/L. Each state is the lowest arrangement that was found for it, with no symmetry number or entropy of conformers, so values are for one bond. Changes of conformer and of hydrogen bonds, the moves of protons away from an intermediate's centre or within the reactants' and products' complexes, and a metal's uptake of water are all taken to be fast.", "barriers_and_rates": "The barrier is the largest rise in free energy along the path, from the separate reactants, their complex, or any intermediate that is reached before that rise's top. B3LYP-D4, with estimated thermal terms, judges which minima off the path are so reached. But where such a minimum seemed deep enough to raise the barrier, and its way in lay within about 30 kJ/mol of that top, ωB97M-V at 25 °C settles it for all methods. Every method's barrier is along the path that is lowest by ωB97M-V, which needn't be its own lowest. Rates are Eyring's, with no tunnelling or recrossing. The continuum is that of pure water at 25 °C at every temperature, which is a rough stand-in for a hot or concentrated bath, and its own entropy is counted in the energy. Bringing molecules together costs a gas's entropy here, so a barrier from the separate reactants probably grows too fast with temperature, by roughly 15 kJ/mol in 100 K, and these rates give no reliable activation energy."}, "known_errors": "These calculations missed their check against measurements, in every method. On 31 measured rates of molecules in water, ωB97M-V's barriers are 13 kJ/mol (17%) off on average, which is over a hundredfold in rate. It orders 49 of 53 clearly different pairs of molecules' rates rightly, but its differences are about as far off as the measured ones are large. Against 19 etch rates of Si, Ge and their compounds, each taken as one site's barrier, it's 27 kJ/mol (30%) off, and orders only 16 of 21 clear pairs rightly, so it doesn't predict selectivities. Its 22 activation energies are 30 kJ/mol (51%) too low on average. No molecule tested an oxidation, fluoride's attack on Si, or any bond of Si or Ge but Si–O, and nothing tested HfO₂, ZrO₂, a low-k film or any III–V compound but AlN. For Si–Si and Si–H bonds, ωB97M-V's barriers are 4 kJ/mol (5%) off on average against five etch rates of silicon, in baths with no oxidant. In our oxidations by peroxides, ωB97M-V is on average 14 kJ/mol (about 12% of the barrier) above CCSD(T) at 100 highest saddles whose O–O is over 1.7 Å, by up to 49, but on average level with it at 292 shorter ones. So a barrier with a long O–O is probably too high, and its choice between two mechanisms with unlike O–O lengths is unreliable. The products' complex is the lowest oxidised form that was found, which may lie further steps beyond the last saddle. In our own tests, three new searches in place of the one, with an earlier and less thorough way of following them up, moved 102 barriers by 4 kJ/mol (6%) on average, 13 of them by over 10, and by at most 26. Converging and vibrating the structures again in a triple-zeta basis on every atom moved 21 smaller cases' barriers by 1.2 kJ/mol (1.4%) on average, and by at most 4. The forces leave out the grid's response. Adding it, on a finer grid, moved 34 structures' free energies by 0.3 kJ/mol on average (0.4% of a typical barrier), and by at most 3.", "separate_reactants": {"about": "The zero of every level is the cluster alone at 1 mol/L, and the etchant together with its waters at 1 mol/L, each in the continuum.", "cluster": {"centre": "Si8", "centre's_charge": 0.03, "centre's_neighbours": [{"atoms": "Si8–Si10", "group": "SiH₂(Si), which leaves", "length_ang": 2.347, "bond_order": 0.99, "charge": 0.24}, {"atoms": "Si8–Si7", "group": "SiH₂(Si)", "length_ang": 2.347, "bond_order": 0.99, "charge": 0.24, "angle_from_the_leaving_atom": 109}, {"atoms": "Si8–Si9", "group": "SiH₂(Si)", "length_ang": 2.347, "bond_order": 0.99, "charge": 0.24, "angle_from_the_leaving_atom": 109}, {"atoms": "Si8–H22", "group": "H", "length_ang": 1.492, "bond_order": 0.96, "charge": -0.08, "angle_from_the_leaving_atom": 110}], "highest_filled_eV": -9.508, "lowest_empty_eV": 0.382}, "etchant_with_its_waters": {"molecules": "C₂H₄O₃ + 3 H₂O", "highest_filled_eV": -11.032}}, "mechanism": "oxidation in one step", "lowest_path_found": [{"point": "the reactants' complex", "molecules": "Si₁₀H₁₆ + C₂H₄O₃ + 3 H₂O", "free_energy_at_25_C_kJ_per_mol": {"ωB97M-V": 21.5, "PBE0-D3(BJ)": 19.7, "r²SCAN-D4": 24.1, "LC-ωPBE-D3(BJ)": 19.5, "ωB97M-V in C-PCM": 33.9}, "energy_without_thermal_terms_by_ωB97M-V_kJ_per_mol": -31.7, "centre": "Si8", "centre's_charge": 0.03, "centre's_neighbours": [{"atoms": "Si8–Si10", "group": "SiH₂(Si), which leaves", "length_ang": 2.347, "bond_order": 0.99, "charge": 0.25}, {"atoms": "Si8–Si7", "group": "SiH₂(Si)", "length_ang": 2.346, "bond_order": 0.99, "charge": 0.23, "angle_from_the_leaving_atom": 109}, {"atoms": "Si8–Si9", "group": "SiH₂(Si)", "length_ang": 2.347, "bond_order": 0.99, "charge": 0.24, "angle_from_the_leaving_atom": 109}, {"atoms": "Si8–H30", "group": "H", "length_ang": 1.493, "bond_order": 0.95, "charge": -0.09, "angle_from_the_leaving_atom": 109}], "imaginary_modes_counted_as_real_per_cm": ["22i"]}, {"point": "saddle 1", "what": "Between the two ends of its descents, Si8–O11 forms, Si10–O11 forms, Si8–Si10 breaks, O11–O12 breaks and H39 moves from O11 to O12.", "unstable_mode_per_cm": "508i", "that_mode_mostly_changes": ["O11–O12", "Si8–O11"], "free_energy_at_25_C_kJ_per_mol": {"ωB97M-V": 121.4, "PBE0-D3(BJ)": 106.0, "r²SCAN-D4": 77.2, "LC-ωPBE-D3(BJ)": 142.5, "ωB97M-V in C-PCM": 140.1}, "energy_without_thermal_terms_by_ωB97M-V_kJ_per_mol": 70.1, "centre": "Si8", "centre's_charge": 0.01, "centre's_neighbours": [{"atoms": "Si8–Si10", "group": "SiH₂(O)(Si), which leaves", "length_ang": 2.457, "bond_order": 0.73, "charge": 0.57}, {"atoms": "Si8–Si7", "group": "SiH₂(Si)", "length_ang": 2.352, "bond_order": 0.98, "charge": 0.22, "angle_from_the_leaving_atom": 112}, {"atoms": "Si8–Si9", "group": "SiH₂(Si)", "length_ang": 2.354, "bond_order": 0.98, "charge": 0.24, "angle_from_the_leaving_atom": 108}, {"atoms": "Si8–O11", "group": "O(O)(Si)", "length_ang": 2.549, "bond_order": 0.15, "charge": -0.54, "hydrogen_bonds_accepted": 1, "angle_from_the_leaving_atom": 43}, {"atoms": "Si8–H30", "group": "H", "length_ang": 1.494, "bond_order": 0.94, "charge": -0.1, "angle_from_the_leaving_atom": 120}], "other_changing_bonds": [{"atoms": "Si10–O11", "length_ang": 1.82, "bond_order": 0.44}, {"atoms": "O11–O12", "length_ang": 1.64, "bond_order": 0.74}, {"atoms": "O11–H39", "length_ang": 1.566, "bond_order": 0.16}], "other_imaginary_modes_counted_as_real_per_cm": ["22i"]}, {"point": "the products' complex", "molecules": "Si₁₀H₁₆O + C₂H₄O₂ + 3 H₂O", "free_energy_at_25_C_kJ_per_mol": {"ωB97M-V": -443.2, "PBE0-D3(BJ)": -418.3, "r²SCAN-D4": -425.0, "LC-ωPBE-D3(BJ)": -435.9, "ωB97M-V in C-PCM": -436.3}, "energy_without_thermal_terms_by_ωB97M-V_kJ_per_mol": -506.0, "centre": "Si8", "centre's_charge": 0.66, "centre's_neighbours": [{"atoms": "Si8–Si10", "group": "SiH₂(O)(Si), which leaves", "length_ang": 3.145, "bond_order": 0, "charge": 0.84}, {"atoms": "Si8–Si7", "group": "SiH₂(Si)", "length_ang": 2.355, "bond_order": 0.96, "charge": 0.18}, {"atoms": "Si8–Si9", "group": "SiH₂(Si)", "length_ang": 2.345, "bond_order": 0.97, "charge": 0.21}, {"atoms": "Si8–O11", "group": "O(Si)", "length_ang": 1.67, "bond_order": 0.7, "charge": -0.99, "hydrogen_bonds_accepted": 1}, {"atoms": "Si8–H30", "group": "H", "length_ang": 1.485, "bond_order": 0.92, "charge": -0.13}]}], "barrier": {"at_25_C_kJ_per_mol": {"ωB97M-V": 121.4, "PBE0-D3(BJ)": 106.0, "r²SCAN-D4": 77.2, "LC-ωPBE-D3(BJ)": 142.5, "ωB97M-V in C-PCM": 140.1}, "range_over_the_methods_kJ_per_mol": 65.3, "that_range_as_percent_of_ωB97M-V's_barrier": 54, "by_ωB97M-V_it_runs": "from the separate reactants to saddle 1", "its_parts_by_ωB97M-V_kJ_per_mol": {"energy_in_a_vacuum": 132.0, "the_continuum": -61.8, "zero_point_energy": -1.2, "thermal_enthalpy": 3.0, "minus_T_times_entropy": 49.5}, "the_same_rise_by_the_structures'_B3LYP-D4_kJ_per_mol": 114.0}, "rates": [{"celsius": 25, "barrier_by_ωB97M-V_kJ_per_mol": 121.4, "log10_of_the_rate_per_second_with_1_mol_per_L_of_etchant": {"ωB97M-V": -8.5, "PBE0-D3(BJ)": -5.8, "r²SCAN-D4": -0.7, "LC-ωPBE-D3(BJ)": -12.2, "ωB97M-V in C-PCM": -11.8}, "log10_of_the_dilute_rate_constant_from_the_separate_reactants_by_ωB97M-V_L_per_mol_s": -8.5}, {"celsius": 80, "barrier_by_ωB97M-V_kJ_per_mol": 131.3, "log10_of_the_rate_per_second_with_1_mol_per_L_of_etchant": {"ωB97M-V": -6.6, "PBE0-D3(BJ)": -4.3, "r²SCAN-D4": 0.0, "LC-ωPBE-D3(BJ)": -9.7, "ωB97M-V in C-PCM": -9.3}}], "net_reaction": {"about": "That bond's reaction with the neutral reagent, between separate molecules in the continuum with no explicit water, each at 1 mol/L but for water, which is pure. The path's own products may differ from these, as by taking up water. Against eight measured equilibria, ωB97M-V's net reactions are 28 kJ/mol (109%) too favourable for the four in which HF replaces a borate's OH, and 6 (47%) off on average for the rest.", "smiles": "CC(=O)OO + [SiH2]1[SiH]2[SiH2][SiH]3[SiH2][SiH]1[SiH2][SiH]([SiH2]2)[SiH2]3 >> CC(=O)O + O1[SiH2][SiH]2[SiH2][SiH]3[SiH2][SiH]1[SiH2][SiH]([SiH2]2)[SiH2]3", "free_energy_at_25_C_kJ_per_mol": {"ωB97M-V": -466.8, "PBE0-D3(BJ)": -439.4, "r²SCAN-D4": -446.8, "LC-ωPBE-D3(BJ)": -456.5, "CCSD(T)": -468.9, "ωB97M-V in C-PCM": -466.9}, "energy_without_thermal_terms_by_ωB97M-V_kJ_per_mol": -472.1}, "other_saddles_or_held_points": {"about": "These are the structures' own B3LYP-D4 energies, with no thermal terms, above the reactants' complex. None is on the paths above.", "list": [{"between": ["the reactants' complex", "an intermediate with the bond whole"], "is_a_saddle": true, "energy_kJ_per_mol": 71.9, "changing_bonds_ang": ["Si–O 2.31"]}]}, "starts_in_the_search": 6800, "series": ["A bond at a corner of a ten-atom cage cut from silicon and capped with H, as on a (111) face, in which what changes is the centre's groups", "Si–Si bonds of a centre with H in cages cut from silicon, in which what changes is the site", "MH–M′ in a ten-atom cage, as on a (111) face, in which what changes is the elements", "SiH–Si at a corner of a ten-atom cage cut from silicon and capped with H, as on a (111) face with each etchant"], "structures_ang": {"the separate cluster": ["Si 2.608 -0.470 -0.555", "Si 1.339 -1.629 1.045", "Si -0.480 -2.666 -0.016", "Si -1.821 -1.046 -1.058", "Si -0.543 0.114 -2.649", "Si 1.279 1.159 -1.601", "Si 0.479 2.664 0.014", "Si -0.793 1.516 1.619", "Si 0.545 -0.113 2.651", "Si -2.605 0.468 0.556", "H 3.126 -1.426 -1.574", "H 3.776 0.179 0.103", "H 2.189 -2.660 1.708", "H -1.287 -3.418 0.986", "H 0.016 -3.638 -1.030", "H -2.979 -1.706 -1.727", "H -0.052 -0.833 -3.688", "H -1.392 1.138 -3.322", "H 2.089 1.896 -2.615", "H -0.364 3.701 -0.643", "H 1.624 3.352 0.674", "H -1.299 2.478 2.642", "H -0.253 -0.840 3.678", "H 1.694 0.539 3.339", "H -3.433 -0.253 1.562", "H -3.466 1.494 -0.097"], "the reactants' complex": ["Si -1.170 2.553 0.581", "Si 0.504 2.583 2.226", "Si 2.301 3.903 1.491", "Si 3.171 3.023 -0.503", "Si 1.485 3.005 -2.137", "Si -0.313 1.675 -1.421", "Si 0.449 -0.513 -1.052", "Si 2.113 -0.500 0.602", "Si 1.258 0.392 2.597", "Si 3.908 0.826 -0.123", "O -3.062 -3.640 -0.722", "O -3.407 -2.428 -1.398", "C -3.522 -1.372 -0.564", "C -4.027 -0.176 -1.309", "O -3.275 -1.424 0.624", "O 0.593 -4.224 0.549", "O -1.322 -2.935 2.013", "O -0.771 -4.311 -1.777", "H -2.316 1.728 1.051", "H -1.669 3.937 0.347", "H -0.048 3.145 3.494", "H 3.363 3.934 2.536", "H 1.840 5.302 1.267", "H 4.313 3.862 -0.968", "H 1.017 4.396 -2.390", "H 2.029 2.468 -3.416", "H -1.377 1.670 -2.466", "H -0.678 -1.379 -0.630", "H 1.009 -1.073 -2.314", "H 2.595 -1.893 0.843", "H 2.319 0.390 3.643", "H 0.132 -0.447 3.096", "H 4.475 0.260 -1.379", "H 4.985 0.826 0.906", "H -2.178 -3.873 -1.167", "H -3.725 -0.201 -2.364", "H -5.128 -0.185 -1.258", "H -3.659 0.733 -0.819", "H -0.055 -3.714 1.097", "H 1.409 -3.700 0.565", "H -2.000 -2.488 1.462", "H -0.958 -2.231 2.572", "H -0.170 -4.256 -0.986", "H -0.440 -3.649 -2.402"], "saddle 1": ["Si -1.011 0.290 4.637", "Si 1.223 -0.067 4.012", "Si 1.464 -2.257 3.220", "Si 0.162 -2.444 1.279", "Si -2.069 -2.305 1.990", "Si -2.436 -0.147 2.824", "Si -1.894 1.325 1.085", "Si 0.338 1.116 0.372", "Si 1.776 1.341 2.222", "Si 0.764 -1.071 -0.665", "O 1.053 0.227 -1.908", "O 1.613 -0.308 -3.353", "C 2.848 0.102 -3.582", "C 3.352 -0.381 -4.924", "O 3.512 0.797 -2.826", "O -1.071 1.130 -3.077", "O -2.834 -0.652 -2.472", "O -1.714 3.467 -2.202", "H -1.198 1.697 5.095", "H -1.356 -0.599 5.782", "H 2.120 0.216 5.171", "H 2.906 -2.497 2.915", "H 1.077 -3.234 4.280", "H 0.346 -3.854 0.790", "H -3.000 -2.522 0.843", "H -2.414 -3.324 3.024", "H -3.855 0.057 3.240", "H -2.093 2.736 1.528", "H -2.819 1.101 -0.062", "H 0.572 2.368 -0.409", "H 1.721 2.767 2.659", "H 3.180 1.071 1.796", "H 2.150 -1.621 -0.739", "H -0.205 -1.834 -1.515", "H -1.341 2.048 -2.713", "H 4.350 -0.822 -4.785", "H 2.677 -1.110 -5.389", "H 3.452 0.496 -5.583", "H -0.223 0.822 -2.595", "H -1.800 0.451 -2.839", "H -2.330 -1.419 -2.150", "H -3.353 -0.360 -1.704", "H -2.569 3.466 -1.741", "H -1.069 3.739 -1.527"], "the products' complex": ["Si -0.926 -0.934 4.422", "Si -0.025 1.043 3.532", "Si 2.191 0.702 2.819", "Si 2.492 -1.214 1.488", "Si 1.448 -3.090 2.429", "Si -0.821 -2.643 2.816", "Si -1.924 -1.999 0.844", "Si -1.300 0.134 0.062", "Si -1.443 1.715 1.787", "Si 1.616 -0.804 -0.652", "O 0.273 0.165 -0.497", "O 0.571 -0.093 -3.812", "C -0.745 -0.032 -3.801", "C -1.411 -1.375 -3.727", "O -1.364 1.031 -3.840", "O 1.789 2.206 -3.710", "O 1.011 2.896 -1.203", "O -1.461 3.363 -2.296", "H -2.337 -0.689 4.831", "H -0.164 -1.355 5.630", "H -0.006 2.098 4.587", "H 2.663 1.899 2.068", "H 3.042 0.570 4.035", "H 3.954 -1.479 1.352", "H 1.602 -4.250 1.507", "H 2.095 -3.443 3.724", "H -1.479 -3.873 3.346", "H -3.385 -1.913 1.123", "H -1.716 -3.023 -0.218", "H -2.187 0.491 -1.073", "H -2.844 1.760 2.291", "H -1.078 3.069 1.287", "H 2.592 -0.061 -1.482", "H 1.235 -2.064 -1.338", "H 1.609 2.511 -2.781", "H -2.500 -1.272 -3.791", "H -1.038 -2.022 -4.536", "H -1.138 -1.856 -2.774", "H 1.008 0.827 -3.804", "H 2.748 2.070 -3.757", "H 0.110 3.168 -1.508", "H 0.863 1.997 -0.855", "H -2.182 3.210 -1.666", "H -1.440 2.557 -2.855"]}, "run_times": ["search by a learned potential (OrbMol-v2) plus a model of solvation (44 atoms): 1,366 s on 32 vCPUs (AMD EPYC).", "convergence of saddles, with the descents to their ends, by B3LYP-D4 in C-PCM water, in PySCF, 2 runs (44 atoms): 3,594 to 6,099 s each on 32 vCPUs (AMD EPYC, Intel Xeon).", "relaxation of the lowest candidates by B3LYP-D4 in C-PCM water, in PySCF, 2 runs (44 atoms): 1,615 to 1,784 s each on 32 vCPUs (Intel Xeon).", "vibrations by B3LYP-D4 in C-PCM water, in PySCF, 11 runs (26 to 44 atoms): 543 to 1,955 s each on 32 vCPUs (AMD EPYC, Intel Xeon).", "search by a learned potential (OrbMol-v2) plus a model of solvation, 3 runs (18 to 27 atoms): 37 to 634 s each on 16 vCPUs (AMD EPYC, Intel Xeon).", "relaxation of the lowest candidates by B3LYP-D4 in C-PCM water, in PySCF, 2 runs (26 to 27 atoms): 52 to 148 s each on 16 vCPUs (AMD EPYC, Intel Xeon).", "relaxation of the lowest candidates by B3LYP-D4 in C-PCM water, in PySCF, 3 runs (8 to 18 atoms): 30 to 246 s each on 4 vCPUs (AMD EPYC).", "vibrations by B3LYP-D4 in C-PCM water, in PySCF (18 atoms): 214 s on 16 vCPUs (AMD EPYC).", "search by a learned potential (OrbMol-v2) plus a model of solvation, 2 runs (8 to 9 atoms): 22 to 279 s each on 4 vCPUs (AMD EPYC).", "vibrations by B3LYP-D4 in C-PCM water, in PySCF, 2 runs (8 to 9 atoms): 50 to 58 s each on 4 vCPUs (AMD EPYC).", "def2-TZVPD single points in PySCF, in four functionals in SMD water, and in ωB97M-V also in C-PCM and a vacuum, 3 runs (44 atoms): 1,289 to 2,082 s each on 16 vCPUs (AMD EPYC, Intel Xeon).", "def2-TZVPD single points in PySCF, in four functionals in SMD water, and in ωB97M-V also in C-PCM and a vacuum, 4 runs (8 to 26 atoms): 44 to 874 s each on 4 vCPUs (AMD EPYC).", "def2-TZVPD single points in PySCF, in four functionals in SMD water, and in ωB97M-V also in C-PCM and a vacuum (27 atoms): 681 s on 8 vCPUs (Intel Xeon)."]}